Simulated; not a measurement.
{"step": "HCO* → CH* + O*", "face": "Mo(110)", "about": "Part of a network of reactions for the thermal atomic layer deposition of Mo on itself. The slab was cut from the crystal at rev-vdW-DF2's lattice (a = 3.149 Å), and is 6.7 Å thick, with its lowest 50% of atoms held. In rev-vdW-DF2's tests of this slab with Cl, CO and an adatom, a finer k-mesh than the energies' moved an energy of adsorption by up to 0.03 eV (1.5%), a wider cell (where the site was the same) by 0.02 eV (0.8%), and more held layers by 0.02 eV (0.9%), where the percentages are of those energies' mean size. ", "method": "Plane-wave PAW DFT in our DFT code. rev-vdW-DF2 made the structures and vibrations, from starts that learned potentials proposed, and r²SCAN+rVV10, optB88-vdW and RPBE are single points on those structures. optB88-vdW is close kin to rev-vdW-DF2, so their agreement shows little, and RPBE has no dispersion, so it binds large fragments too weakly. A star marks what is adsorbed. Each fragment is alone in its cell on a clean face, where a film that grows is crowded and rough. Energies are electronic, with no zero-point energy unless they say so. The slab is Mo64, with its lowest 32 atoms held, in a cell of 1.12 nm² by 22.5 Å, with a dipole correction. Its k-mesh is 2×2 shifted for structures and 3×3 for energies, which are extrapolated from a Gaussian smearing of 0.2 eV. Each energy had a search for lower electronic states. rev-vdW-DF2's also tested for a magnet, and the other methods have spin only where it found one. Wavenumbers are with the slab held still, so by the reduced mass the stretch of a bond to one of its atoms is too low, by up to about half where that atom is much the lighter. Reactants and products are each at their lowest found, and apart, from runs that aren't among those timed here. Atoms count as bonded within 1.22 times the sum of their covalent radii plus 0.1 Å, and hollows of different stacking aren't told apart.", "search": "The learned potential PET-MAD began 18 scans and 40 guesses with the bonds half made, and refined the lowest, which it also tried at 24 other places. Another learned potential climbed from 32 copies of the lowest tops. DFT tried 3 of the lowest paths, and a lower one may exist. Moves between sites and conformers are taken to be faster than the step. One calculator jumped between all these structures, which is the likely cause of any warning on its trajectory's energy.", "known_errors": ["Against 15 barriers of small molecules on Ru, Rh, Ir and NiAl, derived from measurements (three are those of functionals that match molecular beams, one of them RPBE), the mean absolute error was 0.41 eV (46% of the mean size) in rev-vdW-DF2, 0.50 (55%) in r²SCAN+rVV10, 0.35 (39%) in optB88-vdW and 0.16 (18%) in RPBE. On average rev-vdW-DF2 put the 7 from the gas 0.56 eV (77%) too low, the 5 splittings on the surface 0.29 eV (31%) too low and the 3 recombinations 0.28 eV (22%) too high. In rev-vdW-DF2, 29 differences between them of over 0.2 eV (0.87 on average) were 58% off, and 86% had the right sign. So rev-vdW-DF2 missed our pass mark (0.2 eV and 25%, with differences under 50% off and 85% right in sign). RPBE met it. Trends between faces are barely tested. No measured case had a halogen, a precursor or a large ligand, or was on Mo or a silicide.", "A random 162 steps were searched again on PET-MAD alone, about three times as hard and from another seed. In rev-vdW-DF2 its top was over 0.1 eV lower (about 14% of a typical barrier) in 24, and that much higher in 11. Only 10 of the lower ones were converged saddles that lead to the products, and those were at most 0.5 eV lower.", "As a test of the program alone, VASP made r²SCAN+rVV10 single points on the same structures for 1099 steps of smaller fragments without spin. Its barriers differed from our DFT code's by a mean 0.004 eV (0.6% of their mean size), and by at most 0.03."], "outcome": "The top is a saddle that was converged on DFT's forces, with a negative curvature along its mode. DFT relaxations from its two sides gave the structures before and after it. Those could stop at 0.05 eV/Å, so either may be a shelf and no true minimum.", "top_above_the_reactants_eV": {"rev-vdW-DF2": 0.3, "r²SCAN+rVV10": 0.29, "optB88-vdW": 0.27, "RPBE": 0.33, "range": "0.06 eV, 20% of their mean size (0.03 eV without RPBE)"}, "reaction_energy_eV": {"rev-vdW-DF2": -1.84, "r²SCAN+rVV10": -2.01, "optB88-vdW": -1.86, "RPBE": -1.83, "range": "0.18 eV, 10% of their mean size (0.17 eV without RPBE)", "signs": "agree"}, "rates": {"about": "By transition-state theory, at kT/h over the highest in free energy of the top and the two sides, with no tunnelling, diffusion or count of equivalent paths. Where two fragments meet, a constant is per site, and is to be multiplied by both coverages. The adsorbate's atoms vibrate harmonically on a rigid slab, with imaginary modes and those under 50 cm⁻¹ raised to that, which understates the entropy of what is loosely bound.", "°C": [200, 300, 400], "forward": {"rev-vdW-DF2_zero_point_change_to_the_top_eV": -0.05, "rev-vdW-DF2_prefactor_over_the_top_at_300_°C_per_s": "1.0e+13", "log10_rate_constant_per_s": {"rev-vdW-DF2": [10.3, 10.8, 11.2], "r²SCAN+rVV10": [10.4, 10.9, 11.3], "optB88-vdW": [10.6, 11.1, 11.4], "RPBE": [10.0, 10.6, 11.0], "range": [0.6, 0.5, 0.4], "range_without_RPBE": [0.3, 0.3, 0.2]}}, "backward": {"rev-vdW-DF2_zero_point_change_to_the_top_eV": -0.01, "rev-vdW-DF2_prefactor_over_the_top_at_300_°C_per_s": "1.0e+13", "log10_rate_constant_per_s": {"rev-vdW-DF2": [-9.7, -5.7, -2.9], "r²SCAN+rVV10": [-11.4, -7.1, -4.1], "optB88-vdW": [-9.7, -5.7, -2.9], "RPBE": [-9.9, -5.8, -3.0], "range": [1.7, 1.4, 1.2], "range_without_RPBE": [1.7, 1.4, 1.2]}}}, "in_rev-vdW-DF2": {"apart": {"HCO*": "C to 3 Mo; O to 2 Mo", "CH*": "C to 4 Mo", "O*": "O to 3 Mo"}, "along_the_path": {"before": {"eV_against_the_top_on_the_structures_mesh": -0.31, "parting_C1–O3_Å": 1.43, "bonded": "C to 3 Mo; O to 2 Mo"}, "top": {"eV_against_the_top_on_the_structures_mesh": 0.0, "parting_C1–O3_Å": 1.76, "bonded": "C to 3 Mo; O to 3 Mo"}, "after": {"eV_against_the_top_on_the_structures_mesh": -2.13, "parting_C1–O3_Å": 3.33, "bonded": "C to 4 Mo; O to 3 Mo"}}, "at_the_top": {"bonds_to_the_slab_Å": {"C1–Mo(s)": [2.08, 2.09, 2.69], "O3–Mo(s)": [2.05, 2.1, 2.33]}, "own_bonds_Å": {"C1–H2": 1.1, "C1–O3": 1.76}, "bader_charge_e": -1.4, "bader_charges_e": {"C1": -0.52, "H2": 0.09, "O3": -0.97}, "work_function_eV": {"clean": 4.84, "with_it": 4.75}, "d_band_centre_of_the_bonded_atoms_when_clean_eV": -0.21, "largest_move_of_a_slab_atom_Å": 0.11, "wavenumbers_cm-1": "451i 163 276 366 438 554 644 983 3034", "structure_Å": "C1 0.00 0.00 1.53; H2 0.00 0.08 2.63; O3 0.95 -1.48 1.39; Mo(s) -0.47 -2.23 0.10; Mo(s) -1.43 0.33 0.05; Mo(s) 1.43 0.38 0.07; Mo(s) 2.35 -2.26 0.04"}}, "run_times": ["a search for a fragment's poses with the learned potential PET-MAD (67 atoms): 72 s on 16 vCPUs (AMD EPYC).", "a search for a step's saddles with the learned potential PET-MAD (67 atoms): 292 s on 16 vCPUs (AMD EPYC).", "rev-vdW-DF2 search for a saddle and its ends in our DFT code, with the learned potential PET-MAD choosing the steps, 2 runs (67 atoms): 321 to 515 s each on 16 vCPUs (AMD EPYC).", "rev-vdW-DF2 relaxation of a slab in our DFT code (64 atoms): 29 s on 16 vCPUs (AMD EPYC).", "rev-vdW-DF2 single point on a slab in our DFT code, with a search for lower electronic states, 3 runs (64 to 67 atoms): 19 to 242 s each on 16 vCPUs (AMD EPYC).", "r²SCAN+rVV10 single point on a slab in our DFT code, with a search for lower electronic states, 2 runs (64 to 67 atoms): 123 to 174 s each on 16 vCPUs (AMD EPYC).", "optB88-vdW single point on a slab in our DFT code, with a search for lower electronic states, 2 runs (64 to 67 atoms): 37 to 44 s each on 16 vCPUs (AMD EPYC).", "RPBE single point on a slab in our DFT code, with a search for lower electronic states, 2 runs (64 to 67 atoms): 32 to 45 s each on 16 vCPUs (AMD EPYC).", "searches for saddles and their ends with a learned potential, and not DFT (67 atoms): 12 s on one shared H100.", "rev-vdW-DF2 force constants of an adsorbate by finite differences in our DFT code (67 atoms): 203 s on 16 vCPUs (AMD EPYC)."]}